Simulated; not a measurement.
{"formula": "BaSbAs", "space_group": "Amm2", "property": "electric field gradients and quadrupole couplings", "method": {"name": "r²SCAN+rVV10", "program": "dft", "known_error": "In our tests on 74 crystals, 83 quadrupole couplings of various elements lay typically 10% from the measured ones, and within 25% four times in five, though small ones can be far off."}, "notes": ["The gradients are for atoms at rest. Vzz is the tensor's principal value of largest size. A coupling is the size of eQVzz/h, for the isotope's tabulated quadrupole moment Q (Stone, IAEA, INDC(NDS)-0833, 2021). A site's number counts its element's sites in the structure's order.", "Spin–orbit coupling is left out, which can move the gradients at and beside Sb. In our tests it moved some heavy elements' by next to nothing, and Bi's in Bi₂Se₃ by over half."], "caution": "Some of these results are doubtful; see the notes after them.", "values": {"sites": {"Ba": {"Vzz_1e21_V_per_m2": -2.63, "asymmetry": 0.53, "isotope": "137Ba", "quadrupole_coupling_size_MHz": 15.0, "highest_NQR_line_MHz": 7.84}, "Sb1": {"Vzz_1e21_V_per_m2": -38.1, "asymmetry": 0.38, "isotope": "121Sb", "quadrupole_coupling_size_MHz": 500, "highest_NQR_line_MHz": 146}, "Sb2": {"Vzz_1e21_V_per_m2": -38.8, "asymmetry": 0.08, "isotope": "121Sb", "quadrupole_coupling_size_MHz": 509, "highest_NQR_line_MHz": 153}, "As": {"Vzz_1e21_V_per_m2": 26.4, "asymmetry": 0.46, "Vzz_axis": "along c", "isotope": "75As", "quadrupole_coupling_size_MHz": 198, "highest_NQR_line_MHz": 103}}}, "structure": {"cell": {"a": 4.474, "b": 19.541, "c": 4.405}, "sites": [["Ba", "4d", 0, 0.1479, 0], ["Sb", "2a", 0, 0, 0.4964], ["Sb", "2b", 0.5, 0, 0.068], ["As", "4e", 0.5, 0.2178, 0.5013]], "relaxed_in": "r²SCAN+rVV10", "starting_structure": "a calculated one from the Alexandria database"}, "ground_state": {"method": "r²SCAN+rVV10", "program": "dft", "energy_above_hull_meV_per_atom": 9, "magnetic_order": "none"}, "notes_on_the_results": {"notes": ["By Löwdin's projections, As's p orbital along the axis of Vzz holds 0.90 electrons, and the two across it 1.32 each on average. These counts move charge from anions to cations, so they compare only between sites with like neighbours, and to about 0.03 electron. In our tests such counts followed large changes of a gradient, but not always those of about 10%.", "At Ba, Sb1 and Sb2, a coarser mesh of k-points may change the gradient by up to a quarter, or by 0.04 × 10²¹ V/m² where it is small.", "The remaining notes are on the crystal's structure and ground state.", "The crystal lies 9 meV per atom above another structure of this formula, one from Alexandria in space group P2_1/m."]}, "run_times": {"this_property": ["r²SCAN+rVV10 single point with electric field gradients, 2 runs (6 atoms): 18 s (1,050 k-points) and 31 s (2,400 k-points) on 16 vCPUs (AMD EPYC).", "r²SCAN+rVV10 single point (6 atoms, 560 k-points): 47 s on 4 vCPUs (AMD EPYC).", "Together these used 16 vCPU-minutes."]}}